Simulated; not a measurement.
{"formula": "Ba2MgSi2O7", "space_group": "C2/c", "property": "point defect", "of": {"defect": "Al on Mg's site"}, "method": {"name": "r²SCAN supercell at one k-point, searched from several starting structures in PBEsol, corrected for its size, and set against HSE06's band edges", "program": "VASP 6.6.1, with our DFT code for the band edges and the permittivity, and pydefect 0.10.1 for the correction"}, "notes": ["Charges from +1 to −1 were calculated, in a supercell of 72 atoms whose images lie 9.6 Å apart. There, at one mean-value k-point, away from Γ, VASP relaxed twelve defect structures with PBEsol, and then, with r²SCAN, the best at each charge that the defect held. A relaxation stops, often at its first step in the second functional, once it is predicted to gain under 4 meV more in the first or 8 meV in the second, and that gain is counted. One that runs out of steps may have up to 50 meV left. The size correction (after Kumagai and Oba) uses a static permittivity of 7.3 to 9.7 by axis.", "The remaining notes are on the crystal's structure and ground state.", "The gap in r²SCAN is typically 20 to 30% too narrow, by our tests."], "caution": "Some of these results are doubtful; see the notes after them.", "values": {"host_band_gap_eV": 6.25, "stable_charges": [1, 0, -1], "transition_levels": [{"charges": "+1/0", "above_valence_band_eV": 5.7, "below_conduction_band_eV": 0.55, "kind": "electron localised at the defect"}, {"charges": "0/-1", "above_valence_band_eV": null, "below_conduction_band_eV": null}], "formation_energy_with_fermi_level_at_valence_band_top_eV": {"+1": -4.35, "0": 1.35, "-1": 7.26}, "formation_energy_with_fermi_level_in_mid_gap_eV": -1.22, "growth_for_these_energies": {"favours_the_defect": "most", "chemical_potentials_from_elements_at_0_K_eV": {"Al": -1.22, "Mg": -1.42}, "in_equilibrium_with": ["elemental Si", "solid Ba₂SiO₄ from the Materials Project", "solid BaAl₂Si₂O₈ from the Materials Project"]}, "unpaired_electrons": {"+1": 0, "0": 1, "-1": 0}, "capture_of_a_carrier": {"charge_before": 0, "captures": "hole", "zero_phonon_line_eV": 5.7, "relaxation_energy_eV": 0.78, "mean_phonon_energy_meV": 68, "huang_rhys_factor": 11.5, "classical_barrier_to_nonradiative_capture_eV": 7.71, "emission_peak_if_radiative_eV": 4.92, "emission_width_at_300_K_eV": 0.58}}, "structure": {"cell": {"a": 8.429, "b": 10.739, "c": 8.463, "beta": 110.77}, "sites": [["Ba", "8f", 0.2264, 0.0437, 0.4742], ["Mg", "4e", 0, 0.7417, 0.25], ["Si", "8f", 0.1145, 0.2835, 0.1367], ["O", "4e", 0, 0.3343, 0.25], ["O", "8f", 0.0291, 0.3523, 0.9551], ["O", "8f", 0.1105, 0.1337, 0.132], ["O", "8f", 0.1983, 0.1567, 0.7673]], "relaxed_in": "r²SCAN", "starting_structure": "a calculated one from the Materials Project"}, "ground_state": {"method": "r²SCAN", "program": "our DFT code", "energy_above_hull_meV_per_atom": 0, "magnetic_order": "none"}, "notes_on_the_results": {"notes": ["Aligned by the mean electrostatic potential, HSE06's valence-band top lies 0.81 eV below r²SCAN's, and its conduction-band bottom 0.25 eV above r²SCAN's, whose gap is 5.19 eV with the supercell's settings. Unless it is said below, a deep level stays put while those edges move, so its depth changes by that edge's shift.", "At the level (+1/0) the electron is localised on a pair of Ba that were 4.41 Å apart. Its energy is taken from the orbital that it fills, in the distorted cell with that orbital empty, since r²SCAN would spread it out, and moves with the conduction-band bottom from r²SCAN to HSE06. The level (0/−1) isn't settled, since if the localised electron comes out too deep, it comes out too near the conduction band. The crossing (+1/−1) doesn't depend on that, and lies 5.81 eV above the valence-band top.", "At a charge of +1, it has 4 O at 1.77 Å, where Mg had 4 O at 1.95 Å. At a charge of −1, it has 4 O at 1.76 to 1.94 Å, where Mg had 4 O at 1.95 Å, and lies 0.3 Å off the site, and one O atom has moved 1.3 Å off its site. At a charge of 0 the defect has the localised electron. It is shared by two Ba, which close from 4.41 to 4.27 Å and hold 32% and 30% of its orbital. Farther out, one O at 3.82 Å moves most, by 0.13 Å.", "At a charge of 0 the defect can capture a hole from the valence-band top, which frees 5.70 eV. The atoms then move, by 1.9 amu^½ Å in mass-weighted distance, and give 0.78 eV to phonons, so the emission peaks at 4.92 eV. Of that relaxation, 0.38 eV is the correction for the cell's size, mostly for the ions' polarisation beyond it. The motion and its forces are only those within the cell. By the forces that set off that motion, the phonons' mean energy is 68 meV, and so the Huang–Rhys factor is 12. That makes the band 0.54 eV wide at half its height in the cold, and 0.58 eV at 300 K. The two states' parabolas cross 7.7 eV up, which is the classical barrier to capture without light. Any error in HSE06's gap passes into these energies. Stiff modes rule the phonons' mean energy, so the Huang–Rhys factor is a lower bound. The hole is taken from its band's edge, though by this method it first traps itself in this crystal, by 0.79 eV, which would lower the zero-phonon line by as much. In our tests in GaN, this method's emission peaks were 0.15 to 0.9 eV too low.", "These numbers aren't settled, and are only for information. Counted from the valence-band top, the runs put the level (0/−1) at 5.91 eV.", "O₂ is taken as no richer than at 1000 K and 1 bar, and all else is at 0 K. With the Fermi level less than 4.35 eV above the valence-band top its energy is below zero, so it would form until it had pushed the Fermi level back.", "The charge 0 is stable by only 0.10 eV, which is within this method's error, so it may not be stable at all. Only the nearest neighbours are listed, so longer bonds may be left out. HSE06 often makes so wide a gap too narrow, by a few tenths of an eV or, in the widest, by over 2 eV, so levels may lie further from one edge or both than is given, and one just inside the true gap may be missed. The edges' error also passes into the formation energies of charged states, and of those with a shallow or localised carrier.", "Another form of this crystal is 1 meV per atom lower, so this one may be unstable to a distortion that this supercell can't hold."], "on_the_method": {"known_error": "Twenty donors' levels were 0.15 eV from measured ones on average, but the seven deeper than 0.1 eV were 0.4 off and the worst 1.4; formation energies were 0.5 eV off for Schottky and Frenkel pairs, nearly all in halides, and a like calculation of neutral oxygen vacancies was 0.8 eV off."}}, "run_times": {"this_property": ["Our DFT code, r²SCAN single point (24 atoms, 30 k-points): 12 s on 4 vCPUs (AMD EPYC).", "Our DFT code, HSE06 single point with band energies (24 atoms, 18 k-points, bands at 1 k-point): 72 s on 16 vCPUs (AMD EPYC).", "Our DFT code, r²SCAN single point with band energies (24 atoms, 63 k-points, bands at 4 k-points): 9 s on 16 vCPUs (AMD EPYC).", "Our DFT code, r²SCAN DFPT Γ-point phonons, permittivity and Born charges with their ground state (24 atoms, 30 k-points, further k-points of its own for the field's response): 49 s on 16 vCPUs (AMD EPYC).", "pydefect, finite-size charge corrections, 19 runs: 2 to 4 s each on 4 vCPUs (AMD EPYC), summing to 48 s.", "Its runs, timed or not, include those on the perfect crystal, and any on an element, but not those behind its hull of competing phases."]}}